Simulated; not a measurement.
{"formula": "Sc5SiSe4", "space_group": "I4/m", "property": "orbital make-up of the electronic states", "method": {"name": "r²SCAN, with Löwdin's projections of the states", "program": "our DFT code", "known_error": "In our tests on 61 crystals, our DFT code and VASP agreed within 0.05 eV on a centre and 1 point on a share nine times in ten, but another choice of orbitals often changes a share by 10 to 60% of itself, and typically moves a centre by 0.1 eV, or by 0.3 for an early metal's d and 0.7 for a metal's p."}, "notes": ["Our DFT code projects the states on free atoms' orbitals, made orthogonal by Löwdin's method, and our own script averages over energy, so counts and shares are approximate.", "A shell's centre is the mean energy of the middle 80% of its filled states, over all its element's atoms, and its marks are the means around their 10% and 90% points. Its count includes its share of the bonds, so a formally empty shell has one too.", "Energies are from the Fermi level, and states are counted down to −17 eV. A shell may have gaps between its marks, so its centre is a mean and needn't be a level. Weight in a distant band can pull a mark far out, and the centre too.", "Densities of states are of both spins, and are converged to about 5%, except beside narrow peaks and in dips. Those at the Fermi level are averaged over about 0.1 eV, so beside a steep edge they take in its tail.", "The rest of the states lies in shells that aren't named, such as most elements' outer s, or in no orbital, as between the atoms. Most metals' empty p shells aren't projected on, so their neighbours' counts and shares take in part of that weight.", "The d shell of Sc is wide enough to take in part of the neighbours' states, so its weight in the filled states and at the Fermi level can be too high.", "These states are calculated without spin–orbit coupling, which would split Se 4p."], "structure": {"cell": {"a": 8.669, "c": 5.45}, "sites": [["Sc", "2a", 0, 0, 0], ["Sc", "8h", 0.2149, 0.4056, 0], ["Si", "2b", 0, 0, 0.5], ["Se", "8h", 0.0971, 0.6974, 0]], "relaxed_in": "r²SCAN", "starting_structure": "a calculated one from the Alexandria database"}, "values": {"filled_shells": {"Sc 3d": {"electrons_per_atom": 1.9, "centre_eV": -3.16, "lower_mark_eV": null, "upper_mark_eV": -0.3}, "Si 3p": {"electrons_per_atom": 3.4, "centre_eV": -2.41, "lower_mark_eV": -4.8, "upper_mark_eV": -1.9}, "Se 4p": {"electrons_per_atom": 4.8, "centre_eV": -5.0, "lower_mark_eV": -6.3, "upper_mark_eV": -3.8}}, "states_at_the_fermi_level_per_eV_per_atom": 0.48, "mean_states_per_eV_per_atom_in_ranges_from_the_fermi_level": {"−1.5 to 0 eV": 0.2, "−0.3 to 0 eV": 0.4, "0 to 0.3 eV": 0.57, "0 to 1.5 eV": 0.98}, "shares_at_the_fermi_level_percent": {"Sc 3d": 87, "Se 4p": 5, "Si 3p": 2, "the rest": 6}, "states_at_the_fermi_level_per_eV_per_atom_of_its_element": {"Sc 3d": 0.84, "Si 3p": 0.078, "Se 4p": 0.06}}, "ground_state": {"method": "r²SCAN", "program": "our DFT code", "energy_above_hull_meV_per_atom": 4, "magnetic_order": "none"}, "notes_on_the_results": {"notes": ["Part of Sc 3d lies far down, among the s bands, which pull its lower mark down to −8.2 eV, so that isn't given as a value.", "Within 1.5 eV of the Fermi level the density of states, per eV and atom and averaged over about 0.1 eV, is highest (1.83) at the upper end of that range. Within 1.5 eV of the Fermi level it is lowest (0.032) at the lower end of that range."]}, "run_times": {"this_property": ["Our DFT code, r²SCAN single point with density of states (10 atoms, 8×8×8 k-mesh, 14×14×14 k-mesh for the density of states): 34 s on 16 vCPUs (AMD EPYC)."]}}